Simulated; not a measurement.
{"formula": "GaO", "space_group": "P4_12_12", "property": "large polarons", "method": {"name": "r²SCAN, by Fröhlich's model and Feynman's solution of it, from the band masses, the Born charges and the vibrations at Γ", "program": "dft", "known_error": "In our tests on six simple semiconductors and halides, the electrons' coupling lay within 20% of the value that follows from measurements in five (listed by Devreese, arXiv:cond-mat/0004497) and was half of it in CuCl (whose measured phonon we took from memory), and holes, edges of d or f bands and compounds of Pb, Bi or Po weren't tested."}, "notes": ["Masses are in electron masses, at the polar phonons' energy from each band edge, and α is the Fröhlich coupling. The model leaves out short-range forces, which can trap a carrier whatever its α.", "Here k is in the reciprocal vectors of the cell that is given.", "The remaining notes are on the crystal's structure and ground state.", "The crystal lies 61 meV per atom above another structure of this formula, one from our own calculations in space group Pbca.", "The gap in r²SCAN is typically 20 to 30% too narrow, by our tests."], "caution": "Some of these results are doubtful; see the notes after them.", "values": {"electron_frohlich_coupling": 1.64, "electron_polaron_binding_meV": 111, "electron_polaron_mass_m_e": 1.2, "hole_frohlich_coupling": 5.63, "hole_polaron_binding_meV": null, "hole_polaron_mass_m_e": null, "mean_longitudinal_polar_phonon_meV": 66}, "structure": {"cell": {"a": 5.351, "c": 8.961}, "sites": [["Ga", "8b", 0.0532, 0.1641, 0.1523], ["O", "8b", 0.0587, 0.7375, 0.4604]], "relaxed_in": "r²SCAN", "starting_structure": "a calculated one from the Alexandria database"}, "ground_state": {"method": "r²SCAN", "program": "dft", "energy_above_hull_meV_per_atom": 61, "magnetic_order": "none"}, "notes_on_the_results": {"notes": ["ε∞ is 3.76 and ε₀ is 6.88, and 1/ε∞ − 1/ε₀, as a mean over directions, is 0.121. The longitudinal polar modes that screen most lie between 32 and 92 meV.", "Electrons, at X: the conductivity mass is 0.84, and α uses ⟨√m⟩² = 0.84, over 2 bands. Summed over the polar modes, α is 1.64, and with a mean phonon of 66 meV the length √(ħ/2mω) is 8.3 Å. The polaron is bound by 111 meV, and its mass is 1.2. The bands' mixing, which is left out, would make the polaron heavier. Another valley at a point near k = (0, 0, 0.12), 0.09 eV further from the gap, is left out.", "Holes, at a point near k = (0.2, 0, 0): the conductivity mass is 8.6, and α uses ⟨√m⟩² = 10. Summed over the polar modes, α is 5.63, and with a mean phonon of 66 meV the length √(ħ/2mω) is 2.4 Å. The polaron is bound by 413 meV, and its mass is 58. By direction and band, the masses run from about 6.2 to 19 or more, so one mass stands for them only roughly. The polaron's binding and mass count as no value, since so strongly coupled a carrier may well trap itself and hop, which a large polaron's model doesn't describe."]}, "run_times": {"this_property": ["r²SCAN DFPT Γ-point phonons, permittivity and Born charges with their ground state (16 atoms, 36 k-points, further k-points of its own for the field's response): 52 s on 16 vCPUs (AMD EPYC).", "r²SCAN single point with band energies, 2 runs (16 atoms, 36 k-points): 8 s (bands at 56 k-points) and 16 s (bands at 98 k-points) on 16 vCPUs.", "r²SCAN single point with band energies, 3 runs (16 atoms, 36 k-points): from 11 s (bands at 3 k-points) to 12 s (bands at 6 k-points) on 4 vCPUs (AMD EPYC), summing to 34 s.", "Together these used 23 vCPU-minutes."]}}